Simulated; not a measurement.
{"material": "amorphous SiO₂/largely crystalline HfO₂ with an oxide layer of Y, at 10.9×10¹⁴ cations/cm²", "family": "thinner and thicker dipole layers between amorphous silica and largely crystalline hafnia", "design": {"dopant": "Y", "codopant": null, "share": 50, "cations": 12}, "added_cations_1e14_per_cm2": {"Y": 10.88}, "method": "Learned potentials made this structure. NEP89 quenched the two films, and PET-MAD relaxed them, and then, with every mass set to 25 u, melted the middle of the stack at 5000 K, held it at 3200 K for 4.5 ps, cooled it to 1400 K in 9 ps and then to 100 K, and relaxed it. r²SCAN at 500 eV (PAW, Γ point, dipole correction) then relaxed it for up to 12 steps, towards 0.12 eV/Å. Atoms tagged 0 stayed where the potentials put them, and those tagged 2 moved as one body. The undoped stacks' and crystalline oxides' values were calculated beforehand in the DFT code, with the same PAW files. A threshold shift is the vacuum step of a blank, which is the same stack with a layer of HfO₂, less this stack's. The blank's layer has as many cations as this one. What HSE06 adds to the blank is taken from a blank with eight. No cell was tested for whether bonds still join the silica to the hafnia.", "check_against_measurements": "At this dose the method failed its check. With La, Al and Y, mean shifts from the blank were 0.37 V off, where predicting no shift gives 0.29, though the three came out in the measured order. From the stack with no layer, which wasn't the check's zero, they were 0.20 V off. The measured values were interpolated or scaled from other doses, and the other elements and quantities are unchecked at this one. Measured with Y alone, in other stacks: −0.14 V for 0.1 nm of its oxide, and −0.22 V for 0.7 nm (Zheng et al., IEEE Transactions on Electron Devices, 2022).", "limits": "There is no silicon channel, gate metal or fixed charge, and the layer was put at the interface by hand. The potentials have no explicit long-range electrostatics. PET-MAD's energies favour large dipoles more than r²SCAN's do, so it probably exaggerates differences between layers. The slab's free faces can set its gap. The melt's height is fixed by an assumed volume for each oxide, which the added thickness mostly repeats.", "note": "This is one small glass. Its step scatters from glass to glass by 0.6 to 1.2 V, depending on the layer, so only the mean of many is a prediction. A state's shares are as the DFT code divides it among the atoms, and another division would give other shares.", "zero_of_the_shifts": "The blank only adds HfO₂ to HfO₂, which should shift nothing, yet its vacuum step lies 0.41 ± 0.05 V from that of the stack with no layer, for an unknown cause. So the zero of these shifts is unsure by about that much, and those from the blank were mostly more negative than the measured ones.", "threshold_shift_of_all_cells_V": {"mean": -0.667, "standard_error": 0.079, "cells": 128, "mean_from_the_stack_with_no_layer": -0.257}, "r2SCAN": {"vacuum_step_hafnia_less_silica_eV": -0.438, "slab_gap_eV": 4.357, "highest_filled_state_shares": {"Si": 0.01, "O": 0.95, "Hf": 0.02, "Y": 0.02}, "lowest_empty_state_shares": {"Si": 0.03, "O": 0.52, "Hf": 0.28, "Y": 0.16}, "threshold_shift_V": -1.638, "largest_force_left_eV_per_angstrom": 0.252, "dopants": {"Y": {"effective_coordination_number": 5.31, "oxygen_bond_angstrom": 2.254, "share_of_its_oxygens_on_Si": 0.38, "share_of_its_oxygens_on_Hf": 0.64}}, "Si_O_Si_bridges": 41, "oxygens_on_one_Si": 14, "O_O_bonds": 0}, "structure_from_the_learned_potentials": {"cell_angstrom": [10.5, 10.5, 30.0], "elements": "Si Si Si O O Si O Si O O O O O Si O Si O Si O O O Si O O Si O O O O O Si Si Si O Si Si O Si O O O O Si O Si O O O O O Si Si O O O Si Si O O O Si O O Si O O O O O O O O Hf O O O Hf O O O O O O O O O O O Hf Hf O O O O Hf O Hf Hf Hf Hf Hf O O O O Hf O Hf O Hf Hf O O O O Hf O O Hf O Hf Hf Hf O O Hf Hf O Hf Hf O O O O Hf O O O O O O O O O Y Y O Y O O O O O Y Y Y O Y O Y Y O O O O O O Y Y O O Y O O", "tags": "100000100111101010100010000011111100110000011010001111111110111101101000122212212212222111111221112121211212122211211122211221112212212111221221111111111111111111111111111111", "positions_angstrom": [[4.929, 6.175, 11.53], [4.351, 6.326, 8.661], [2.448, 8.462, 7.812], [2.838, 4.144, 5.972], [7.627, 9.33, 5.114], [5.653, 1.527, 7.561], [4.823, 1.082, 8.911], [7.677, 0.293, 5.809], [6.146, 0.677, 6.242], [0.599, 4.341, 12.262], [8.626, 6.32, 12.345], [3.88, 6.53, 10.199], [3.782, 5.947, 12.622], [7.079, 5.138, 5.914], [7.101, 9.393, 10.371], [1.261, 4.443, 6.222], [2.63, 4.041, 10.046], [0.442, 7.311, 6.163], [2.852, 0.566, 10.639], [1.574, 8.473, 6.429], [0.241, 3.421, 5.421], [9.214, 2.897, 5.737], [6.883, 2.138, 15.909], [8.537, 1.519, 5.078], [8.112, 7.9, 5.744], [5.745, 7.101, 8.503], [7.882, 7.853, 7.365], [10.353, 6.924, 7.614], [0.364, 2.798, 10.003], [9.18, 10.025, 11.696], [10.484, 7.61, 9.095], [8.62, 9.922, 10.205], [8.916, 5.812, 10.898], [10.42, 6.44, 10.259], [7.291, 6.694, 8.354], [4.309, 4.074, 6.65], [5.971, 7.381, 11.793], [6.118, 8.978, 11.615], [3.362, 9.729, 8.16], [4.557, 2.524, 6.963], [8.149, 4.062, 5.353], [8.451, 0.153, 7.226], [8.473, 1.536, 8.095], [9.484, 8.832, 9.386], [3.218, 0.634, 9.048], [7.405, 5.312, 7.506], [1.47, 8.275, 9.115], [3.285, 7.091, 7.726], [7.002, 2.208, 8.165], [9.685, 7.836, 5.31], [1.197, 8.735, 13.402], [10.193, 3.31, 11.414], [7.99, 6.486, 9.75], [5.457, 1.962, 11.884], [9.809, 2.004, 12.325], [9.54, 0.515, 12.903], [3.981, 3.248, 16.251], [8.787, 0.918, 9.556], [3.727, 0.165, 13.411], [4.376, 4.826, 8.085], [3.41, 10.133, 11.921], [8.924, 4.185, 10.826], [4.653, 9.461, 11.153], [1.569, 3.315, 9.062], [0.984, 4.418, 7.842], [2.296, 1.883, 8.484], [2.301, 8.953, 12.213], [9.368, 2.627, 7.335], [8.589, 0.476, 14.206], [7.318, 6.586, 5.18], [1.026, 5.926, 5.584], [5.529, 4.662, 5.725], [8.406, 8.899, 18.381], [4.0, 6.547, 23.1], [6.487, 1.301, 24.859], [4.0, 10.047, 23.101], [6.737, 3.137, 20.753], [6.529, 6.548, 22.902], [1.282, 6.543, 22.923], [8.667, 2.689, 20.34], [6.486, 4.799, 24.856], [3.688, 1.293, 24.92], [5.716, 1.384, 21.272], [8.927, 8.295, 24.922], [1.242, 4.794, 24.879], [6.487, 8.304, 24.852], [9.256, 3.04, 23.107], [7.784, 0.544, 18.989], [6.348, 10.074, 20.652], [5.527, 6.546, 16.948], [6.108, 2.91, 18.906], [0.02, 4.716, 21.286], [7.735, 5.059, 20.325], [6.529, 10.054, 22.898], [2.539, 6.544, 24.502], [6.86, 5.546, 15.835], [1.112, 6.488, 20.719], [9.663, 1.389, 19.14], [10.374, 1.292, 23.402], [6.237, 0.987, 17.451], [7.78, 10.045, 24.487], [5.126, 8.53, 21.136], [1.284, 10.045, 22.921], [5.347, 4.636, 21.199], [3.079, 2.546, 19.798], [2.538, 3.043, 24.502], [7.87, 9.992, 16.716], [10.371, 4.792, 23.405], [4.901, 6.475, 19.01], [7.78, 6.545, 24.489], [2.538, 10.044, 24.503], [9.256, 10.043, 23.105], [0.111, 8.162, 21.384], [0.052, 1.262, 17.229], [6.531, 3.043, 22.899], [1.581, 3.183, 20.824], [0.386, 1.309, 21.09], [10.128, 9.984, 19.402], [7.779, 3.042, 24.488], [3.687, 8.294, 24.919], [5.118, 4.797, 23.383], [9.399, 4.53, 19.519], [7.13, 9.157, 14.914], [1.284, 3.039, 22.92], [4.002, 3.046, 23.103], [7.702, 3.871, 16.125], [1.073, 9.844, 20.757], [2.494, 5.012, 20.545], [5.117, 8.298, 23.381], [5.119, 1.297, 23.382], [7.742, 8.653, 20.339], [1.243, 8.296, 24.879], [8.926, 4.792, 24.92], [0.574, 5.741, 15.996], [10.372, 8.295, 23.404], [0.055, 6.094, 19.014], [0.51, 3.11, 19.087], [10.053, 8.485, 17.316], [1.243, 1.296, 24.879], [8.929, 1.291, 24.921], [2.684, 10.382, 19.87], [9.257, 6.544, 23.11], [3.686, 4.796, 24.917], [4.51, 4.614, 17.015], [4.253, 4.336, 19.266], [1.91, 5.905, 11.579], [5.69, 7.881, 15.387], [2.454, 1.259, 18.054], [8.907, 3.79, 17.696], [2.814, 9.853, 17.217], [7.114, 7.411, 18.006], [0.38, 10.208, 13.497], [0.666, 7.269, 13.009], [3.776, 9.146, 15.435], [3.826, 8.65, 18.944], [0.332, 3.678, 16.458], [8.856, 8.209, 14.815], [5.549, 1.485, 13.899], [5.553, 10.468, 15.702], [6.466, 6.765, 20.509], [4.782, 3.133, 10.437], [1.58, 8.689, 14.993], [5.726, 4.9, 10.996], [4.451, 3.104, 14.754], [5.461, 10.105, 18.81], [4.41, 1.933, 17.193], [6.5, 9.652, 13.038], [10.087, 10.019, 15.772], [1.303, 7.268, 17.268], [2.374, 3.089, 16.534], [3.616, 7.423, 16.935], [9.594, 6.215, 14.24], [9.227, 3.992, 14.946], [1.934, 7.858, 19.556]]}, "structure_after_r2SCAN": {"cell_angstrom": [10.5, 10.5, 30.0], "elements": "Si Si Si O O Si O Si O O O O O Si O Si O Si O O O Si O O Si O O O O O Si Si Si O Si Si O Si O O O O Si O Si O O O O O Si Si O O O Si Si O O O Si O O Si O O O O O O O O Hf O O O Hf O O O O O O O O O O O Hf Hf O O O O Hf O Hf Hf Hf Hf Hf O O O O Hf O Hf O Hf Hf O O O O Hf O O Hf O Hf Hf Hf O O Hf Hf O Hf Hf O O O O Hf O O O O O O O O O Y Y O Y O O O O O Y Y Y O Y O Y Y O O O O O O Y Y O O Y O O", "tags": "100000100111101010100010000011111100110000011010001111111110111101101000122212212212222111111221112121211212122211211122211221112212212111221221111111111111111111111111111111", "positions_angstrom": [[4.98, 6.256, 11.521], [4.351, 6.326, 8.661], [2.448, 8.462, 7.812], [2.838, 4.144, 5.972], [7.627, 9.33, 5.114], [5.653, 1.527, 7.561], [4.827, 1.072, 8.89], [7.677, 0.293, 5.809], [6.146, 0.677, 6.242], [0.727, 4.34, 12.191], [8.664, 6.375, 12.341], [3.893, 6.553, 10.198], [3.863, 6.038, 12.639], [7.079, 5.138, 5.914], [7.186, 9.407, 10.248], [1.261, 4.443, 6.222], [2.693, 4.029, 9.994], [0.442, 7.311, 6.163], [2.846, 0.594, 10.594], [1.574, 8.473, 6.429], [0.241, 3.421, 5.421], [9.214, 2.897, 5.737], [7.064, 2.407, 15.555], [8.537, 1.519, 5.078], [8.112, 7.9, 5.744], [5.745, 7.101, 8.503], [7.882, 7.853, 7.365], [10.353, 6.924, 7.614], [0.386, 2.831, 9.921], [9.308, 9.995, 11.607], [10.512, 7.604, 9.087], [8.702, 9.932, 10.136], [8.953, 5.851, 10.903], [10.449, 6.457, 10.26], [7.291, 6.694, 8.354], [4.309, 4.074, 6.65], [5.998, 7.489, 11.739], [6.203, 9.072, 11.508], [3.362, 9.729, 8.16], [4.557, 2.524, 6.963], [8.149, 4.062, 5.353], [8.451, 0.153, 7.226], [8.473, 1.536, 8.095], [9.545, 8.861, 9.29], [3.221, 0.651, 9.011], [7.405, 5.312, 7.506], [1.5, 8.253, 9.123], [3.285, 7.091, 7.726], [7.002, 2.208, 8.165], [9.685, 7.836, 5.31], [1.36, 8.755, 13.296], [10.284, 3.357, 11.346], [8.023, 6.498, 9.734], [5.623, 2.009, 11.693], [9.962, 2.014, 12.195], [9.733, 0.532, 12.748], [4.373, 3.5, 15.984], [8.845, 0.948, 9.542], [3.868, 0.279, 13.275], [4.376, 4.826, 8.085], [3.513, 10.188, 11.824], [8.982, 4.223, 10.84], [4.76, 9.585, 11.015], [1.615, 3.326, 9.024], [0.984, 4.418, 7.842], [2.303, 1.886, 8.421], [2.51, 8.926, 12.145], [9.368, 2.627, 7.335], [8.808, 0.566, 14.054], [7.318, 6.586, 5.18], [1.026, 5.926, 5.584], [5.529, 4.662, 5.725], [8.804, 9.158, 18.149], [4.488, 6.763, 22.754], [6.975, 1.516, 24.513], [4.488, 10.262, 22.755], [7.16, 3.328, 20.383], [7.017, 6.763, 22.556], [1.77, 6.759, 22.577], [9.112, 2.93, 20.137], [6.974, 5.014, 24.51], [4.175, 1.509, 24.573], [6.143, 1.612, 20.925], [9.415, 8.51, 24.576], [1.729, 5.009, 24.533], [6.975, 8.519, 24.506], [9.744, 3.256, 22.761], [8.184, 0.755, 18.808], [6.781, 10.287, 20.346], [5.999, 6.77, 16.613], [6.638, 3.058, 18.459], [0.476, 4.945, 20.959], [8.094, 5.267, 19.72], [7.017, 10.27, 22.552], [3.026, 6.76, 24.156], [7.651, 5.905, 15.711], [1.579, 6.705, 20.366], [10.069, 1.669, 18.855], [10.862, 1.507, 23.056], [6.617, 1.198, 17.194], [8.268, 10.261, 24.141], [5.555, 8.726, 20.796], [1.771, 10.261, 22.575], [5.796, 4.822, 20.811], [3.587, 2.722, 19.547], [3.026, 3.258, 24.156], [8.255, 10.305, 16.519], [10.859, 5.007, 23.059], [5.309, 6.628, 18.644], [8.267, 6.76, 24.143], [3.026, 10.26, 24.157], [9.744, 10.258, 22.759], [0.563, 8.364, 21.035], [0.57, 1.474, 16.924], [7.019, 3.259, 22.553], [2.075, 3.396, 20.508], [0.839, 1.532, 20.761], [10.548, 10.259, 19.067], [8.267, 3.257, 24.142], [4.175, 8.51, 24.572], [5.606, 5.012, 23.037], [9.866, 4.727, 19.239], [7.466, 9.41, 14.713], [1.772, 3.254, 22.574], [4.49, 3.261, 22.757], [7.956, 4.025, 16.136], [1.488, 10.058, 20.418], [2.953, 5.221, 20.162], [5.605, 8.514, 23.035], [5.607, 1.512, 23.036], [8.174, 8.838, 20.077], [1.73, 8.511, 24.533], [9.413, 5.007, 24.574], [0.781, 5.878, 15.751], [10.86, 8.51, 23.058], [0.495, 6.275, 18.684], [0.988, 3.299, 18.807], [10.415, 8.659, 17.098], [1.731, 1.512, 24.533], [9.417, 1.506, 24.575], [3.11, 10.572, 19.557], [9.745, 6.759, 22.764], [4.174, 5.011, 24.571], [5.341, 4.723, 16.562], [4.659, 4.519, 18.851], [1.974, 5.96, 11.606], [6.048, 8.029, 15.044], [2.871, 1.454, 17.807], [9.365, 3.686, 17.53], [3.243, 10.058, 16.909], [7.404, 7.793, 17.71], [0.604, 10.267, 13.31], [0.747, 7.326, 12.936], [4.107, 9.259, 15.143], [4.251, 8.845, 18.593], [0.713, 3.789, 16.171], [9.164, 8.443, 14.676], [5.72, 1.651, 13.729], [5.873, 10.62, 15.497], [6.858, 6.958, 20.165], [4.875, 3.223, 10.341], [1.829, 8.779, 14.858], [5.782, 4.994, 10.96], [4.448, 3.236, 14.426], [5.823, 10.381, 18.54], [4.753, 2.149, 16.881], [6.658, 9.81, 12.867], [10.448, 10.212, 15.6], [1.66, 7.41, 16.923], [2.883, 3.711, 16.631], [4.001, 7.545, 16.621], [9.57, 6.319, 14.296], [9.429, 4.029, 14.882], [2.35, 8.071, 19.186]]}, "run_times": ["melt and quench of 2 cells with the learned potential PET-MAD, 64 runs (174 atoms): 2,222 to 5,512 s each on 4 vCPUs (AMD EPYC, Intel Xeon).", "r²SCAN relaxation, 128 runs (174 atoms): 111 to 937 s each on 16 vCPUs (AMD EPYC, Intel Xeon).", "HSE06 single point, 4 runs (174 atoms): 446 to 554 s each on 16 vCPUs (AMD EPYC)."]}